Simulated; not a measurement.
{"formula": "C0.933Sn0.067", "space_group": "Fd-3m", "property": "random alloy", "of": {"alloy": "C1-xSnx", "x": 0.067}, "method": {"name": "r²SCAN on a special quasirandom cell of 90 atoms, at 0 K and without the entropy of mixing; the gap is HSE06's without spin–orbit coupling, self-consistent on one k-point, plus what a dense mesh adds in the end members, and with degenerate band edges averaged", "program": "The DFT code, and icet 4.0 for the arrangement", "known_error": "In our tests on 14 alloys of tetrahedral semiconductors, the gap (with spin–orbit coupling, where that was calculated) was on average 0.2 eV narrower than the measured one (mostly at low temperature)."}, "notes": ["The cell holds only 6 Sn atoms, so it is a rough stand-in for a random alloy.", "The distances are means over each shared site's 4 nearest atoms.", "Our list of phases has no other structure of this formula, so none was compared.", "Coordinates of k are in the reciprocal axes of the conventional cell."], "caution": "Some of these results are doubtful; see the notes after them.", "values": {"band_gap_eV": 3.23, "band_gap_with_spin_orbit_eV": 3.23, "gap_type": null, "bowing_at_this_x_eV": null, "end_members_gaps_in_this_structure_eV": {"C": 5.3}, "mixing_energy_meV_per_atom": 734.3, "interaction_parameter_eV_per_shared_site": 11.801, "formation_energy_eV_per_atom": 0.84, "density_g_per_cm3": 4.64, "volume_Å3_per_atom": 6.84, "volume_above_vegards_law_percent": 2.9, "mean_nearest_neighbour_distances_Å": {"C–C": 1.61, "C–Sn": 1.96, "Sn–Sn": 2.35}}, "structure": {"origin_choice": 2, "cell": {"a": 3.797}, "sites": [[{"C": 0.933, "Sn": 0.067}, "8a", 0.125, 0.125, 0.125]], "relaxed_in": "r²SCAN", "starting_structure": "one between the relaxed C and Sn, both begun in the structure of C, which is a measured one from the Crystallography Open Database"}, "ground_state": {"method": "r²SCAN", "program": "dft", "energy_above_hull_meV_per_atom": 840}, "notes_on_the_results": {"notes": ["Its mixing energy is beyond any such alloy's, so the calculation probably failed.", "The valence top has only 27% of its weight at Γ and the conduction bottom has only 44% of its weight near k = (0.72, 0, 0). So the gap is neither direct nor indirect, and may be that of an impurity level within C's gap.", "The bowing has no value, since Sn has no gap in this structure.", "Among measured and predicted phases the hull is of C in its lowest form and Sn in its lowest form, and lies 106 meV per atom below the end members in this structure, from which the mixing energy is taken.", "The structure is the supercell's average, in C's symmetry, and the atoms lie up to 0.59 Å from its sites. A learned potential took the relaxation's first steps, and DFT finished it.", "The formation energy is relative to graphite and grey Sn."]}, "run_times": {"this_property": ["r²SCAN single point, 5 runs (2 atoms): from 1 s (9×9×9 k-mesh, spin-polarised) to 3 s (360 k-points) on 4 vCPUs, summing to 8 s.", "r²SCAN relaxation, 3 runs (2 atoms): from 1 s (9×9×9 k-mesh, 4 steps) to 4 s (11×11×11 k-mesh, 4 steps) on 4 vCPUs, summing to 8 s.", "r²SCAN relaxation (90 atoms, 2×2×2 k-mesh, 9 steps): 75 s on 16 vCPUs (AMD EPYC).", "r²SCAN single point with band energies, 7 runs (2 atoms): from 1 s (9×9×9 k-mesh, bands at 146 k-points) to 3 s (9×9×9 k-mesh, bands at 332 k-points) on 4 vCPUs, summing to 12 s.", "r²SCAN single point with band energies (90 atoms, 1 k-point, bands at 4 k-points): 13 s on 16 vCPUs (AMD EPYC).", "The learned potential PET-MAD, first guess at the structure, which DFT may not use (2 atoms): 10 s on 4 vCPUs (Intel Xeon).", "The learned potential PET-MAD, relaxations of the shaken end members, with the choice of their supercell (90 atoms): 22 s on 4 vCPUs (Intel Xeon).", "HSE06 single point with band energies, 3 runs (2 atoms, bands at 3 k-points): from 2 s (432 k-points) to 7 s (6×6×6 k-mesh) on 16 vCPUs (AMD EPYC), summing to 11 s.", "icet and the learned potential PET-MAD, search for a special quasirandom structure, and its relaxation to start DFT from (90 atoms): 28 s on 4 vCPUs (Intel Xeon).", "r²SCAN+SOC single point with band energies (2 atoms, 45 k-points, bands at 3 k-points): 1 s on 4 vCPUs (AMD EPYC).", "r²SCAN+SOC single point with band energies (90 atoms, 1 k-point, bands at 2 k-points): 75 s on 16 vCPUs (AMD EPYC).", "HSE06 single point with unfolded bands (90 atoms, 1 k-point, bands at 2 k-points): 70 s on 16 vCPUs (AMD EPYC).", "Together these used 71 vCPU-minutes.", "Its runs, timed or not, include those on its pure end members."]}}